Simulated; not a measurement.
{"formula": "La2MoO6", "space_group": "I4_1/acd", "property": "point defect", "of": {"defect": "C on O's site", "site": ["O", "32g", 0.1667, 0.0816, 0.8398]}, "method": {"name": "HSE06 supercell at one k-point, with the atoms held where r²SCAN left them after a search in PBEsol, and corrected for its size", "program": "VASP 6.6.1, with our DFT code for the band gap and the permittivities, and pydefect 0.10.1 for the correction", "known_error": "Only two deep acceptors' levels were checked, which were 0.06 and 0.13 eV deeper than measured."}, "notes": ["The remaining notes are on the crystal's structure and ground state.", "In a wide-gap oxide of Ti, V, Nb, Ta, Mo or W, the gap in r²SCAN is typically 0 to 15% below the measured edge of absorption, by our tests."], "caution": "Some of these results are doubtful; see the notes after them.", "values": {"host_band_gap_eV": 4.0, "stable_charges": null, "transition_levels": [{"charges": "+4/+3", "above_valence_band_eV": 1.17, "below_conduction_band_eV": 2.83}, {"charges": "+3/+1", "above_valence_band_eV": null, "below_conduction_band_eV": null}, {"charges": "+1/0", "above_valence_band_eV": 2.05, "below_conduction_band_eV": 1.95}, {"charges": "0/-1", "above_valence_band_eV": 3.23, "below_conduction_band_eV": 0.77}, {"charges": "-1/-2", "above_valence_band_eV": null, "below_conduction_band_eV": null}]}, "structure": {"origin_choice": 2, "cell": {"a": 5.8, "c": 32.116}, "sites": [["La", "16d", 0, 0.25, 0.0385], ["Mo", "8a", 0, 0.25, 0.375], ["O", "16e", 0.2439, 0, 0.25], ["O", "32g", 0.1667, 0.0816, 0.8398]], "relaxed_in": "r²SCAN", "starting_structure": "a calculated one from the Materials Project"}, "ground_state": {"method": "r²SCAN", "program": "our DFT code", "energy_above_hull_meV_per_atom": 0, "magnetic_order": "none"}, "notes_on_the_results": {"notes": ["Charges from +4 to −2 were calculated, in a supercell of 144 atoms whose images lie 11.6 Å apart. There, at one mean-value k-point, away from Γ, VASP relaxed 23 defect structures with PBEsol, and then, with r²SCAN, the best at each charge that the defect held. A relaxation stops, often at its first step in the second functional, once it is predicted to gain under 4 meV more in the first or 8 meV in the second, and that gain is counted. One that runs out of steps may have up to 50 meV left. The size correction (after Kumagai and Oba) uses a static permittivity of 13.6 to 15.5 by axis. Of two sites it is on the one that is lowest at a charge of −2, by 3.05 eV in PBEsol. Its other charges were started only there, and on another site its levels may differ.", "VASP then ran HSE06 on seven of the defect's structures and on the perfect cell, with the atoms held. Those are the states that were stable in r²SCAN or might become so, and the hybrid hasn't tested any other charge. The valence-band top is the perfect cell's highest level, moved by r²SCAN's step from its k-point to the true top, and the gap of 4.0 eV is HSE06's by our DFT code.", "The study in r²SCAN has these doubts. At a charge of −2, but for the move of the conduction-band bottom to HSE06's, electrons are bound hardly more deeply than in the perfect crystal, if at all, and may lie on the host. So that charge isn't counted. The closed shell at a charge of +2 came out unstable beside a stable open one, from whose structure it wasn't started. So a lower form or spin of it may have been missed, and its energy and levels aren't settled. That charge may be the lowest in mid-gap, so the energy there isn't settled. Whether a charge more negative than 0 is stable isn't known, since that turns on an energy that this method can't give. The hybrid ran only on its structures, so a level beside a charge of +2 and −2 isn't settled here either.", "As the Fermi level rises through the gap, the defect's charge seems to go from +4 to +3, then +1, then 0, then −1, then −2. (+4/+3) lies 1.17 eV above the valence-band top and 2.83 eV below the conduction-band bottom. (+3/+1) isn't settled, and came out 1.39 eV above the valence-band top and 2.61 eV below the conduction-band bottom. It takes more than one electron at once (negative U), and there the charge +2 lies 0.10 eV higher. (+1/0) lies 2.05 eV above the valence-band top and 1.95 eV below the conduction-band bottom. (0/−1) lies 3.23 eV above the valence-band top and 0.77 eV below the conduction-band bottom. (−1/−2) isn't settled, and came out 3.52 eV above the valence-band top and 0.48 eV below the conduction-band bottom.", "Counting from the valence-band top, the study from r²SCAN's energies, in the same gap, has (+4/+3) at 1.04 eV; (+3/+1) at 1.30 eV; (+1/0) at 1.98 eV; (0/−2) at 3.19 eV. Not all of that study's levels are settled.", "At a charge of −2, it has 2 Mo at 1.84 to 2.19 Å, where O had 1 Mo at 1.78 Å, and lies 0.5 Å off the site. At a charge of −1, with one unpaired electron and 61% of the atoms' spin on one Mo, it has 1 O at 1.44 Å and 1 Mo at 1.94 Å, where O had 1 Mo at 1.78 Å, and lies 1.2 Å off the site. At a charge of 0, it has 1 O at 1.44 Å and 1 Mo at 1.95 Å, where O had 1 Mo at 1.78 Å, and lies 1.1 Å off the site. At a charge of +1, with one unpaired electron and 68% of the atoms' spin on one C, one Mo and one O, it has 1 O at 1.35 Å, where O had 1 Mo at 1.78 Å (of which 1 Mo is now 2.05 Å away), and lies 1.2 Å off the site. At a charge of +3, with one unpaired electron and 70% of the atoms' spin on one C, one Mo and one O, it has 1 O at 1.19 Å, where O had 1 Mo at 1.78 Å (of which 1 Mo is now 2.13 Å away), and lies 1.1 Å off the site, and 2 Mo atoms have moved 0.7 to 0.8 Å away from the defect's site.", "At a charge of +4, HSE06 leaves a force of 1.8 eV/Å, net of any in the perfect cell, on an atom, so that state might gain up to some tenths of an eV by relaxing.", "Not every starting structure settled in the search for a distortion that traps a hole at a charge of −2, so a lower state at a charge of −1 may have been missed.", "No charge more positive than +4 was calculated, though it may reach one, so a level may be missing. Only the nearest neighbours are listed, so longer bonds may be left out.", "In the study in r²SCAN, the last electron at a charge of −1 is bound hardly more deeply, if at all, than one that traps itself in the perfect crystal, which gains 0.80 eV with its self-interaction avoided. So it may belong or pass to the host, and that charge may not be stable. In such a compound of Mo, HSE06's gap may be too wide as well as too narrow, and the levels' depths err with it."]}, "run_times": {"this_property": ["Our DFT code, r²SCAN single point (36 atoms, 25 k-points): 23 s on 4 vCPUs (AMD EPYC).", "Our DFT code, HSE06 single point with band energies (36 atoms, 25 k-points, bands at 3 k-points): 5.9 min on 16 vCPUs (AMD EPYC).", "Our DFT code, r²SCAN single point with band energies (36 atoms, 49 k-points, bands at 4 k-points): 15 s on 16 vCPUs (AMD EPYC).", "Our DFT code, r²SCAN DFPT Γ-point phonons, permittivity and Born charges with their ground state (36 atoms, 25 k-points, further k-points of its own for the field's response): 2.3 min on 16 vCPUs (AMD EPYC).", "pydefect, finite-size charge corrections, 39 runs: 2 to 8 s each on 4 vCPUs, summing to 2.2 min.", "Its runs, timed or not, include those on the perfect crystal, and the semilocal search for the defect's structures."]}}